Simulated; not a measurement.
{"formula": "Cs4PbBr6", "space_group": "R-3c", "property": "the gap, split-off energies, and Rashba and valley splittings of an insulator", "method": {"name": "a study of the band edges with spin–orbit coupling, starting from the crystal as relaxed in r²SCAN+rVV10", "program": "dft", "settings": {"functional": "r2SCAN"}, "run_in": "r²SCAN with spin–orbit coupling", "as_run": ["The DFT code calculated the crystal again in r²SCAN with spin–orbit coupling, self-consistently and with no atom moved."], "in_general": "The DFT code finds the band edges self-consistently with spin–orbit coupling, on the ground state's structure. A Rashba or other linear coefficient is half the slope at which the spins' branches part, from where time reversal joins them. In r²SCAN, split-off energies lie typically 5% under the measurements in Carrier and Wei (arXiv:cond-mat/0403409). One giant Rashba splitting matches Sakano's photoemission (arXiv:1205.3005). The gaps are too narrow. The DFT code gives the levels and spins. Our own scripts take their differences and slopes, and take the crystal field out of a split-off energy by Hopfield's model."}, "notes": ["The DFT code calculated the crystal again in r²SCAN with spin–orbit coupling, self-consistently and with no atom moved.", "The crystal has an inversion, which with time reversal keeps every level twofold, so no band's spins are split."], "structure": {"cell": {"a": 13.597, "c": 17.244}, "sites": [["Cs", "6a", 0, 0, 0.25], ["Cs", "18e", 0.3769, 0, 0.25], ["Pb", "6b", 0, 0, 0], ["Br", "36f", 0.0297, 0.1948, 0.398]], "relaxed_in": "r²SCAN+rVV10", "starting_structure": "a measured one from the Crystallography Open Database"}, "values": {"band_gap_with_spin–orbit_coupling_in_r²SCAN_in_eV": 3.48, "split-off_energy_of_the_valence_edge_in_r²SCAN_in_eV": null, "spin_splitting_at_the_valence_edge_in_r²SCAN_in_meV": 0, "linear_coefficient_of_the_valence_edge's_spin_splitting_in_r²SCAN_in_eV_Å": 0, "share_of_Rashba's_pattern_in_the_valence_edge's_spins_in_r²SCAN_in_%": 0, "share_of_the_valence_edge's_spins_on_one_axis_in_r²SCAN_in_%": null, "overall_share_of_the_valence_edge's_spins_on_one_axis_in_r²SCAN_in_%": null, "split-off_energy_of_the_conduction_edge_in_r²SCAN_in_eV": null, "spin_splitting_at_the_conduction_edge_in_r²SCAN_in_meV": 0, "linear_coefficient_of_the_conduction_edge's_spin_splitting_in_r²SCAN_in_eV_Å": 0, "share_of_Rashba's_pattern_in_the_conduction_edge's_spins_in_r²SCAN_in_%": 0, "share_of_the_conduction_edge's_spins_on_one_axis_in_r²SCAN_in_%": null, "overall_share_of_the_conduction_edge's_spins_on_one_axis_in_r²SCAN_in_%": null, "valley_splitting_of_the_valence_edge_in_r²SCAN_in_meV": 0}, "notes_on_the_results": {"notes": ["Band gap with the coupling: 3.48 eV, direct, at a point near k = (0, 0, 1.25), against 4.25 eV without it. Here k is in the reciprocal axes of the conventional cell.", "Without the coupling, neither edge is a threefold level that lies clear of the other bands, so no split-off energy is given."]}, "run_times": {"this_calculation": ["r²SCAN single point (22 atoms, 3×3×3 k-mesh): 33 s on 4 vCPUs (Intel Xeon).", "r²SCAN single point (22 atoms, 54 k-points): 18 s on 16 vCPUs (Intel Xeon).", "r²SCAN single point with band energies, 2 runs (22 atoms, 3×3×3 k-mesh): 6 s (bands at 6 k-points) and 12 s (bands at 24 k-points) on 16 vCPUs (AMD EPYC).", "r²SCAN+SOC single point with band energies (22 atoms, 3×3×3 k-mesh, with a search for the band edges over many further k-points): 19 s on 16 vCPUs (AMD EPYC).", "Together these used 17 vCPU-minutes."]}}